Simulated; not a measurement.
{"series": "RuH2(PF3)* → RuH(PF3)* + H*, on the clean faces of conductors", "what_changes": "the face", "about": "These values are gathered from the members' own records, and the series may have further members that aren't given here. A pair of members is compared in the methods that have both. The methods disagree on it if two put it in opposite orders, each by more than any stated margin, and it's otherwise too close to tell if one is within that margin. Signs are counted likewise. A percentage is null where the mean size is within the margin. Agreement between methods doesn't show that they're right.", "quantities": [{"quantity": "the reaction's energy, in eV", "methods_and_checks": ["Plane-wave PAW DFT. rev-vdW-DF2 made the structures and vibrations, from starts that learned potentials proposed, and r²SCAN+rVV10, optB88-vdW and RPBE are single points on those structures. optB88-vdW is close kin to rev-vdW-DF2, so their agreement shows little, and RPBE has no dispersion, so it binds large fragments too weakly. A star marks what is adsorbed. Each fragment is alone in its cell on a clean face, where a film that grows is crowded and rough. Energies are electronic, with no zero-point energy unless they say so. Against 9 binding energies of H, O and small molecules on Ru, Rh and Ir, derived from measurements, the mean absolute error was 0.33 eV (29% of the mean size) in rev-vdW-DF2, 0.49 (43%) in r²SCAN+rVV10, 0.33 (29%) in optB88-vdW and 0.29 (25%) in RPBE. In rev-vdW-DF2, all of them were too strong. RPBE's error is mostly that of NH₃ and two alkanes, which it binds too weakly or not at all. In rev-vdW-DF2, 7 differences between them of over 0.2 eV (0.61 on average) were 25% off, and 100% had the right sign. So rev-vdW-DF2 missed our pass mark (0.2 eV and 25%, with differences under 50% off and 85% right in sign). Trends between faces are barely tested. No measured case had a halogen, a precursor or a large ligand, or was on Mo or a compound. In all 26 whole reactions that were checked against tabulated enthalpies (of metal halides, carbonyls and RuO₄), all four methods put the way from the gaseous precursor to the film too far uphill, by a mean 1.6 to 1.9 eV a molecule (47% to 57% of the mean size). Their spread doesn't show this error, and how it's shared among the steps is unknown."], "members": [{"member": "CsCl-type RuSi(110)", "rev-vdW-DF2": 0.2, "r²SCAN+rVV10": 0.23, "optB88-vdW": 0.19, "RPBE": 0.24}, {"member": "Ru(0001)", "note": "RuH(PF3)* has a ligand that touches its Ru only by another atom than the usual P, which is 3.30 Å away. RuH(PF3)* is 0.31 eV higher in rev-vdW-DF2 in the lowest pose found with no bond past the usual limit.", "rev-vdW-DF2": -0.56, "r²SCAN+rVV10": -0.68, "optB88-vdW": -0.54, "RPBE": -0.31}, {"member": "RuAl(100)", "rev-vdW-DF2": 0.76, "r²SCAN+rVV10": 0.97, "optB88-vdW": 0.71, "RPBE": 0.75}, {"member": "RuAl(110)", "note": "RuH2(PF3)* has a ligand that touches its Ru only by another atom than the usual P, which is 3.53 Å away. RuH(PF3)* has a ligand that touches its Ru only by another atom than the usual P, which is 3.48 Å away.", "rev-vdW-DF2": -0.37, "r²SCAN+rVV10": -0.43, "optB88-vdW": -0.35, "RPBE": -0.34}], "agreement": {"margin": 0.05, "all methods but RPBE": {"on_each_member's_sign": {"agree": 4, "disagree": 0}, "on_each_pair's_order": {"agree": 6, "disagree": 0}}, "all methods": {"on_each_member's_sign": {"agree": 4, "disagree": 0}, "on_each_pair's_order": {"agree": 5, "disagree": 0, "too_close_to_tell": 1}}, "r²SCAN+rVV10 against rev-vdW-DF2": {"on_each_member's_sign": {"agree": 4, "disagree": 0}, "on_each_pair's_order": {"agree": 6, "disagree": 0}, "mean_difference": 0.015, "mean_absolute_difference_as_percent_of_the_mean_size": 22.2, "mean_absolute_difference_in_changes_between_members_as_percent_of_their_mean_size": 23.8}, "optB88-vdW against rev-vdW-DF2": {"on_each_member's_sign": {"agree": 4, "disagree": 0}, "on_each_pair's_order": {"agree": 6, "disagree": 0}, "mean_difference": -0.005, "mean_absolute_difference_as_percent_of_the_mean_size": 5.3, "mean_absolute_difference_in_changes_between_members_as_percent_of_their_mean_size": 5.3}, "RPBE against rev-vdW-DF2": {"on_each_member's_sign": {"agree": 4, "disagree": 0}, "on_each_pair's_order": {"agree": 5, "disagree": 0, "too_close_to_tell": 1}, "mean_difference": 0.0775, "mean_absolute_difference_as_percent_of_the_mean_size": 17.5, "mean_absolute_difference_in_changes_between_members_as_percent_of_their_mean_size": 17.4}}}, {"quantity": "the barrier, as the rise from the reactants to the highest of them, the top and the products, in eV", "methods_and_checks": ["Plane-wave PAW DFT. rev-vdW-DF2 made the structures and vibrations, from starts that learned potentials proposed, and r²SCAN+rVV10, optB88-vdW and RPBE are single points on those structures. optB88-vdW is close kin to rev-vdW-DF2, so their agreement shows little, and RPBE has no dispersion, so it binds large fragments too weakly. A star marks what is adsorbed. Each fragment is alone in its cell on a clean face, where a film that grows is crowded and rough. Energies are electronic, with no zero-point energy unless they say so. Against 15 barriers of small molecules on Ru, Rh, Ir and NiAl, derived from measurements (three are those of functionals that match molecular beams, one of them RPBE), the mean absolute error was 0.41 eV (46% of the mean size) in rev-vdW-DF2, 0.50 (55%) in r²SCAN+rVV10, 0.35 (39%) in optB88-vdW and 0.16 (18%) in RPBE. On average rev-vdW-DF2 put the 7 from the gas 0.56 eV (77%) too low, the 5 splittings on the surface 0.29 eV (31%) too low and the 3 recombinations 0.28 eV (22%) too high. In rev-vdW-DF2, 29 differences between them of over 0.2 eV (0.87 on average) were 58% off, and 86% had the right sign. So rev-vdW-DF2 missed our pass mark (0.2 eV and 25%, with differences under 50% off and 85% right in sign). RPBE met it. Trends between faces are barely tested. No measured case had a halogen, a precursor or a large ligand, or was on Mo or a silicide. In all 26 whole reactions that were checked against tabulated enthalpies (of metal halides, carbonyls and RuO₄), all four methods put the way from the gaseous precursor to the film too far uphill, by a mean 1.6 to 1.9 eV a molecule (47% to 57% of the mean size). Their spread doesn't show this error, and how it's shared among the steps is unknown."], "members": [{"member": "CsCl-type RuSi(110)", "rev-vdW-DF2": 0.51, "r²SCAN+rVV10": 0.59, "optB88-vdW": 0.52, "RPBE": 0.59}, {"member": "Ru(0001)", "note": "RuH(PF3)* has a ligand that touches its Ru only by another atom than the usual P, which is 3.30 Å away. RuH(PF3)* is 0.31 eV higher in rev-vdW-DF2 in the lowest pose found with no bond past the usual limit. ", "rev-vdW-DF2": 0.09, "r²SCAN+rVV10": 0.09, "optB88-vdW": 0.09, "RPBE": 0.06}, {"member": "RuAl(100)", "rev-vdW-DF2": 0.99, "r²SCAN+rVV10": 0.98, "optB88-vdW": 1.05, "RPBE": 1.1}, {"member": "RuAl(110)", "note": "RuH2(PF3)* has a ligand that touches its Ru only by another atom than the usual P, which is 3.53 Å away. RuH(PF3)* has a ligand that touches its Ru only by another atom than the usual P, which is 3.48 Å away. The top has a moment, but r²SCAN+rVV10 would make the whole slab a magnet. So that method ran without spin, and its energy includes rev-vdW-DF2's change with spin, of -0.01 eV.", "rev-vdW-DF2": 0.12, "r²SCAN+rVV10": 0.13, "optB88-vdW": 0.12, "RPBE": 0.1}], "agreement": {"margin": 0.05, "all methods but RPBE": {"on_each_member's_sign": {"agree": 4, "disagree": 0}, "on_each_pair's_order": {"agree": 5, "disagree": 0, "too_close_to_tell": 1}}, "all methods": {"on_each_member's_sign": {"agree": 4, "disagree": 0}, "on_each_pair's_order": {"agree": 5, "disagree": 0, "too_close_to_tell": 1}}, "r²SCAN+rVV10 against rev-vdW-DF2": {"on_each_member's_sign": {"agree": 4, "disagree": 0}, "on_each_pair's_order": {"agree": 5, "disagree": 0, "too_close_to_tell": 1}, "mean_difference": 0.02, "mean_absolute_difference_as_percent_of_the_mean_size": 5.8, "mean_absolute_difference_in_changes_between_members_as_percent_of_their_mean_size": 9.1}, "optB88-vdW against rev-vdW-DF2": {"on_each_member's_sign": {"agree": 4, "disagree": 0}, "on_each_pair's_order": {"agree": 5, "disagree": 0, "too_close_to_tell": 1}, "mean_difference": 0.0175, "mean_absolute_difference_as_percent_of_the_mean_size": 4.1, "mean_absolute_difference_in_changes_between_members_as_percent_of_their_mean_size": 6.1}, "RPBE against rev-vdW-DF2": {"on_each_member's_sign": {"agree": 4, "disagree": 0}, "on_each_pair's_order": {"agree": 5, "disagree": 0, "too_close_to_tell": 1}, "mean_difference": 0.035, "mean_absolute_difference_as_percent_of_the_mean_size": 14.0, "mean_absolute_difference_in_changes_between_members_as_percent_of_their_mean_size": 16.8}}}]}